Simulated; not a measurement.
{"formula": "FrCrP2S7", "space_group": "C2", "property": "magnetic ordering temperature, exchange couplings and magnons", "method": {"name": "r²SCAN+rVV10 fit to collinear orders' energies, with a classical Monte Carlo", "program": "The DFT code and UppASD 6.0.2", "known_error": "On insulators in our tests, it came within a quarter of the measured ordering temperature for 8 of 17, and was mostly too high."}, "notes": ["The couplings are from the energies of collinear orders, with the relaxed crystal held. 10 runs were made, in cells of up to 22 atoms. The k-meshes have 18 to 24 points.", "The Curie–Weiss temperature is much rougher than an ordering temperature, and can have the wrong sign where couplings compete.", "A coupling's neighbours are the number of such pairs that an atom of its first site has, on average.", "With the same couplings, quantum spins S would have mean-field and Curie–Weiss temperatures (S + 1)/S times as large as these classical ones.", "For Cr, Mn, Fe and Ni, r²SCAN's couplings are about 1.2 to 2.2 times too strong (judging by Alaei et al., arXiv:2504.15764). Classical spins order too low, which partly hides that in the temperature.", "The values leave out spin–orbit coupling.", "The remaining notes are on the crystal's structure and ground state.", "Nearly all the compounds of Fr from which the hull is built are copies of like elements' compounds, so a missing competing phase is likelier than usual.", "Without a U, the gap in r²SCAN+rVV10 of a compound with moments on an open d shell can be several times too narrow.", "r²SCAN+rVV10 can choose the wrong magnetic order, or give one to a crystal that really has none."], "caution": "Some of these results are doubtful; see the notes after them.", "structure": {"cell": {"a": 8.615, "b": 9.529, "c": 6.861, "beta": 97.36}, "sites": [["Fr", "2a", 0, 0, 0], ["Cr", "2b", 0, 0.4118, 0.5], ["P", "4c", 0.1998, 0.7617, 0.5735], ["S", "2b", 0, 0.8948, 0.5], ["S", "4c", 0.1374, 0.588, 0.7118], ["S", "4c", 0.1593, 0.3841, 0.2377], ["S", "4c", 0.1832, 0.2402, 0.6619]], "relaxed_in": "r²SCAN+rVV10", "starting_structure": "a guess, made by putting other elements into another crystal's structure, with its cell estimated from like compounds, by learned potentials and a fit to DFT's volumes"}, "values": {"neel_temperature_K": 8.5, "mean_field_temperature_K": 24, "curie_weiss_temperature_K": -31, "model_keeps_the_order": true, "magnon_bandwidth_meV": 4.7, "fastest_magnon_speed_km_per_s": 3.4, "mean_spins_with_what_they_induce_μB": {"Cr": 3.0}, "chief_couplings": [{"pair": "Cr–Cr", "distance_Å": 6.42, "neighbours": 4, "spins": "opposed", "J_meV": -1.76}, {"pair": "Cr–Cr", "distance_Å": 8.61, "neighbours": 2, "spins": "parallel", "J_meV": -0.47}]}, "ground_state": {"method": "r²SCAN+rVV10", "program": "dft", "energy_above_hull_meV_per_atom": 0, "magnetic_order": "antiferromagnetic"}, "notes_on_the_results": {"notes": ["They are fitted to E = −Σ J e·e over pairs of unit vectors, so a positive J favours parallel spins. There are 4 couplings, out to 9.0 Å, which take in those of longer bonds. Of the couplings, 2 are too small to tell from none, and taken as none. The fit misses the energies by 0.04 meV per spin, where those energies span 7.1 meV per spin.", "All of one atom's couplings add up to: Cr +6.11 meV. In such a sum each counts as positive where it favours this order. In the model, parallel spins lie 7.0 meV per spin above this order, with the structure held.", "In the model this order is stable against every small turn, so no spiral, canting or other order lies lower.", "In one direction its order has next to no stiffness, since its layers or chains are hardly coupled or since couplings cancel, and a lone layer or chain of such spins never quite orders. So the Monte Carlo's figure is only an estimate: the temperature at which the order spreads across the finite sample that was simulated, or across one of its layers. Whether and where the real crystal orders would depend on its anisotropy and on quantum fluctuations, which are left out.", "The magnons are from linear spin-wave theory without anisotropy. The long waves' speed in the slowest direction couldn't be settled."]}, "run_times": {"this_property": ["r²SCAN+rVV10 single point, 10 runs (22 atoms, spin-polarised): from 27 s (20 k-points) to 2.0 min (24 k-points) on 16 vCPUs, summing to 11 min.", "UppASD, classical Heisenberg Monte Carlo temperature scan with the model's ground state and spin waves (2 spins and 6 couplings per cell, supercells of some thousands of spins): 20 s on 16 vCPUs (Intel Xeon).", "Together these used 3.0 vCPU-hours."]}}